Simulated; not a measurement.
{"formula": "Rb4SrCd3F12", "space_group": "Im-3m", "property": "orbital make-up of the electronic states", "method": {"name": "r²SCAN, with Löwdin's projections of the states", "program": "our DFT code", "known_error": "In our tests on 61 crystals, our DFT code and VASP agreed within 0.05 eV on a centre and 1 point on a share nine times in ten, but another choice of orbitals often changes a share by 10 to 60% of itself, and typically moves a centre by 0.1 eV, or by 0.3 for an early metal's d and 0.7 for a metal's p."}, "notes": ["Our DFT code projects the states on free atoms' orbitals, made orthogonal by Löwdin's method, and our own script averages over energy, so counts and shares are approximate.", "A shell's centre is the mean energy of the middle 80% of its filled states, over all its element's atoms, and its marks are the means around their 10% and 90% points. Its count includes its share of the bonds, so a formally empty shell has one too.", "What a shell has below the lowest energy that is counted, as in the 2s bands of N, O and F, is left out, so its count can be short.", "In our tests against measurement (in arXiv:1505.05245 and arXiv:2007.11150), r²SCAN put the d states of Zn and Cd 1.6 to 3.2 eV too high.", "Energies are from the valence-band top, and states are counted down to −12 eV, or −17 for Rb 4p and Cd 4d. A shell may have gaps between its marks, so its centre is a mean and needn't be a level. Weight in a distant band can pull a mark far out, and the centre too.", "The shares of the highest filled and the lowest empty state are means over any states that are degenerate with them. Those within 0.3 eV can differ, since a flatter band nearby can outweigh that state.", "The empty d shell of Sr is projected on for the shares, and not for the counts.", "The d shell of Sr is wide enough to take in part of the neighbours' states, so its weight in the filled states can be too high.", "These states are calculated without spin–orbit coupling, which would split Rb 4p.", "The remaining notes are on the crystal's structure and ground state.", "The gap of a halide in r²SCAN is typically 25 to 35% too narrow, by our tests."], "caution": "Some of these results are doubtful; see the notes after them.", "structure": {"cell": {"a": 8.983}, "sites": [["Rb", "8c", 0.25, 0.25, 0.25], ["Sr", "2a", 0, 0, 0], ["Cd", "6b", 0, 0.5, 0.5], ["F", "12d", 0.25, 0, 0.5], ["F", "12e", 0.259, 0, 0]], "relaxed_in": "r²SCAN", "starting_structure": "a calculated one from the Alexandria database"}, "values": {"filled_shells": {"Rb 4p": {"electrons_per_atom": 6.0, "centre_eV": -8.39, "lower_mark_eV": -8.5, "upper_mark_eV": -8.3}, "Cd 4d": {"electrons_per_atom": 9.9, "centre_eV": -5.11, "lower_mark_eV": -5.8, "upper_mark_eV": -2.5}, "F 2p": {"electrons_per_atom": 5.8, "centre_eV": -1.94, "lower_mark_eV": -3.8, "upper_mark_eV": -1.1}}, "shares_within_0.3_eV_of_the_valence_band_top_percent": {"F 2p": 74, "Cd 4d": 24, "the rest": 1}, "shares_within_0.3_eV_of_the_conduction_band_bottom_percent": {"F 2p": 5, "the rest": 95}, "shares_of_the_highest_filled_state_percent": {"F 2p": 75, "Cd 4d": 24}, "shares_of_the_lowest_empty_state_percent": {"F 2p": 3, "the rest": 96}}, "ground_state": {"method": "r²SCAN", "program": "our DFT code", "energy_above_hull_meV_per_atom": 27, "magnetic_order": "none"}, "notes_on_the_results": {"notes": ["The highest energy at which Rb 4p holds most of the states is −8.22 eV, and the next band begins 2.10 eV above that.", "The rest of the states lies in shells that aren't named, such as most elements' outer s, or in no orbital, as between the atoms. At the conduction-band bottom it is so large that the named shells are a poor description. Most metals' empty p shells aren't projected on, so their neighbours' counts and shares take in part of that weight."]}, "run_times": {"this_property": ["Our DFT code, r²SCAN single point with density of states, 2 runs (20 atoms, 4×4×4 k-mesh, 9×9×9 k-mesh for the density of states): 12 to 32 s each on 16 vCPUs.", "Of these, the runs added for the analysis of the shells (methods run: r²SCAN) used 3.2 vCPU-minutes.", "Of these, the runs added for the analysis of the band edges (methods run: r²SCAN) used 8.5 vCPU-minutes.", "A calculation may also rest on runs that weren't added for it."]}}